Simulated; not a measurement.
{"formula": "Ti3FeAl3Ge2", "space_group": "P-62m", "property": "relaxed structure and formation energy", "method": {"name": "r²SCAN", "program": "dft", "known_error": "On magnetic metals in our tests, it missed measured formation enthalpies by 0.08 eV per atom and volumes by 2% on average. Its competing phases and elements may have used any of our builds. Put on one zero, their energies agreed within 0.13 meV per atom in nine of ten, but about one magnetic run in fifty ended in another state."}, "notes": ["A learned potential took the relaxation's first steps, and DFT finished it. No distortion of lower symmetry was looked for, except any that an order of spins or orbitals brings, so the crystal may be unstable against one.", "The hull is built from a list of measured and predicted phases of these elements, in the same method. Most of those were relaxed by a learned potential and then loosely by DFT, which in a few left the potential's cell as it was.", "In our tests the cohesive energies of 22 transition metals missed by 0.4 eV per atom on average, and a compound carries its elements' errors in proportion.", "The states at the Fermi level are averaged over about 0.1 eV.", "Our list of phases has no other structure of this formula, so none was compared.", "r²SCAN puts the magnetic metals Cr, Fe and Co too low in energy beside many of their compounds, so one that has been made can seem unstable, most of all where that element is among its competing phases. In our tests, the formation energies of CoSb, Co₂P, Zr₂Co, HfCo₂, FeGe, FeSi and Cr₃Si lay about 0.1 to 0.2 eV per atom above measured ones, but those of Pt's alloys with Cr or Fe (CrPt₃, FePt, FePt₃ and Fe₃Pt) lay about as far below.", "r²SCAN can give a metal moments that are too large, or that the real one lacks, and can choose the wrong order."], "values": {"formation_energy_eV_per_atom": -0.459, "energy_above_hull_meV_per_atom": 79, "cohesive_energy_eV_per_atom": 4.6, "band_gap_eV": 0.0, "states_at_fermi_level_per_eV_per_atom": 0.47, "unenhanced_sommerfeld_coefficient_mJ_per_K2_per_mol_of_atoms": 1.1, "density_g_per_cm3": 5.17, "volume_Å3_per_atom": 15.19, "magnetic_order": "antiferromagnetic", "kind_of_order_is_decided_in_this_method": true, "net_moment_μB_per_formula_unit": 0.0, "dimensions_of_bonding": 3, "is_polar": false, "nearest_neighbours_Å": {"Fe–Al": 2.44, "Ti–Fe": 2.51, "Al–Ge": 2.52}, "neighbours": {"Ti": "1 Fe at 2.51 Å, 4 Ge at 2.75 Å, 6 Al (4 at 2.89 and 2 at 3.06 Å) and 4 Ti at 3.47 Å", "Fe": "6 Al at 2.44 Å and 3 Ti at 2.51 Å", "Al": "2 Fe at 2.44 Å, 2 Ge at 2.52 Å, 2 Al at 2.69 Å and 6 Ti (4 at 2.89 and 2 at 3.06 Å) [distorted cuboctahedron]", "Ge": "3 Al at 2.52 Å and 6 Ti at 2.75 Å"}, "shortest_distances_of_other_pairs_Å": {"Ge–Ge": 3.74, "Fe–Fe": 3.77}, "lowest_mixture_of_other_formulas": [{"formula": "Ti5Ge4", "space_group": "Pnma", "share_of_atoms": 0.5, "formation_energy_eV_per_atom": -0.737, "structure_is_from": "the Materials Project"}, {"formula": "TiFe4Al8", "space_group": "I4/mmm", "share_of_atoms": 0.241, "formation_energy_eV_per_atom": -0.315, "structure_is_by_analogy": true}, {"formula": "TiAl3", "space_group": "I4/mmm", "share_of_atoms": 0.148, "formation_energy_eV_per_atom": -0.44}, {"formula": "FeAl2", "space_group": "I4/mmm", "share_of_atoms": 0.111, "formation_energy_eV_per_atom": -0.251, "structure_is_by_analogy": true}], "energy_above_that_mixture_meV_per_atom": 79}, "structure": {"cell": {"a": 6.474, "c": 3.767}, "sites": [["Ti", "3f", 0.3875, 0, 0], ["Fe", "1a", 0, 0, 0], ["Al", "3g", 0.7603, 0, 0.5], ["Ge", "2d", "1/3", "2/3", 0.5]], "relaxed_in": "r²SCAN", "before_relaxation": {"source": "a calculated one from the Alexandria database", "space_group": "P-62m", "cell": {"a": 6.512, "c": 3.768}, "sites": [["Ti", "3f", 0.3869, 0, 0], ["Fe", "1a", 0, 0, 0], ["Al", "3g", 0.761, 0, 0.5], ["Ge", "2d", "1/3", "2/3", 0.5]]}}, "notes_on_the_results": {"notes": ["The formation energy is relative to ω-Ti (lower in r²SCAN than its usual form), ferromagnetic bcc Fe, fcc Al and diamond Ge."]}, "run_times": {"relaxation_and_ground_state": ["The learned potential PET-OMat, first guess at the structure, which DFT may not use (9 atoms): 9 s on 4 vCPUs (AMD EPYC).", "r²SCAN single point, 6 runs: from 10 s (9 atoms, 360 k-points, light settings) to 37 s (18 atoms, 135 k-points, spin-polarised, light settings) on 4 vCPUs (AMD EPYC), summing to 2.1 min.", "r²SCAN single point, 3 runs (18 atoms, spin-polarised): from 20 s (180 k-points, light settings) to 35 s (448 k-points) on 16 vCPUs, summing to 76 s.", "r²SCAN relaxation, 2 runs (9 atoms, 360 k-points, 5 steps): 21 to 23 s each on 4 vCPUs (AMD EPYC).", "r²SCAN relaxation, 3 runs (spin-polarised): from 26 s (18 atoms, 180 k-points, 6 steps) to 39 s (9 atoms, 360 k-points, 10 steps) on 16 vCPUs (AMD EPYC), summing to 1.7 min.", "r²SCAN single point, 4 runs (9 atoms, spin-polarised, light settings): from 1.9 min (243 k-points) to 2.8 min (360 k-points) on 4 vCPUs (AMD EPYC), summing to 10 min.", "r²SCAN single point with band energies (18 atoms, 448 k-points, bands at 88 k-points, spin-polarised): 46 s on 16 vCPUs (AMD EPYC).", "Together these used 1.9 vCPU-hours."]}}